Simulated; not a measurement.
{"formula": "C30H44N2O4", "space_group": "P-1", "property": "band gap", "method": {"name": "HSE06, without phonons or spin–orbit coupling, but for the values that name the coupling", "program": "dft", "known_error": ""}, "notes": ["Coordinates of k are in the reciprocal axes of the conventional cell."], "structure": {"cell": {"a": 5.489, "b": 10.999, "c": 10.903, "alpha": 91.71, "beta": 92.22, "gamma": 100.83}, "sites": [["C", "2i", 0.0169, 0.2404, 0.4634], ["C", "2i", 0.0275, 0.6688, 0.8881], ["C", "2i", 0.0226, 0.7825, 0.9706], ["C", "2i", 0.0957, 0.0509, 0.2999], ["C", "2i", 0.1256, 0.9594, 0.6376], ["C", "2i", 0.1633, 0.8657, 0.5555], ["C", "2i", 0.2146, 0.4252, 0.1129], ["C", "2i", 0.2157, 0.5421, 0.1913], ["C", "2i", 0.243, 0.2534, 0.4009], ["C", "2i", 0.2607, 0.8788, 0.9703], ["C", "2i", 0.2751, 0.1565, 0.3202], ["C", "2i", 0.2952, 0.1572, 0.7351], ["C", "2i", 0.4323, 0.3615, 0.4196], ["C", "2i", 0.4614, 0.6338, 0.1893], ["C", "2i", 0.4632, 0.7509, 0.2674], ["H", "2i", 0.0121, 0.247, 0.9355], ["H", "2i", 0.0654, 0.6981, 0.7942], ["H", "2i", 0.0643, 0.587, 0.1584], ["H", "2i", 0.1249, 0.3983, 0.5423], ["H", "2i", 0.1353, 0.1759, 0.0592], ["H", "2i", 0.1276, 0.9777, 0.2377], ["H", "2i", 0.1821, 0.625, 0.9189], ["H", "2i", 0.1375, 0.1991, 0.7055], ["H", "2i", 0.1767, 0.5182, 0.2863], ["H", "2i", 0.2547, 0.4509, 0.0183], ["H", "2i", 0.2533, 0.9597, 0.0298], ["H", "2i", 0.2628, 0.1215, 0.827], ["H", "2i", 0.2954, 0.9115, 0.8776], ["H", "2i", 0.3337, 0.8769, 0.5066], ["H", "2i", 0.3109, 0.7958, 0.2363], ["H", "2i", 0.3674, 0.3808, 0.1452], ["H", "2i", 0.4209, 0.8402, 1.0018], ["H", "2i", 0.3873, 0.4113, 0.7777], ["H", "2i", 0.3966, 0.6318, 0.6299], ["H", "2i", 0.4478, 0.1655, 0.2731], ["H", "2i", 0.4285, 0.7264, 0.3622], ["H", "2i", 0.4999, 0.6575, 0.094], ["O", "2i", 0.0263, 0.6699, 0.4592], ["O", "2i", 0.3153, 0.0569, 0.6512], ["N", "2i", 0.4036, 0.4509, 0.4952]], "relaxed_in": "r²SCAN+rVV10", "starting_structure": "a measured one from the Crystallography Open Database"}, "values": {"band_gap_eV": 2.88, "gap_type": "indirect", "valence_top_at": "zone-boundary point k = (0.5, 0, −0.5)", "conduction_bottom_at": "zone-boundary point k = (0, 0.5, 0)", "least_direct_gap_eV": 2.95, "least_direct_gap_at": "zone-boundary point k = (0, 0.5, 0)", "band_gap_with_spin_orbit_eV": 2.88}, "ground_state": {"method": "r²SCAN+rVV10", "program": "dft", "energy_above_hull_meV_per_atom": 132, "band_gap_eV": 2.25, "magnetic_order": "none"}, "notes_on_the_results": {"notes": ["Spin–orbit coupling doesn't change the gap in r²SCAN on this structure, and so is taken not to change HSE06's.", "The remaining notes are on the crystal's structure and ground state.", "Its volume ends 6% smaller than in the measured structure from which it began. The calculation leaves out thermal and zero-point expansion."]}, "run_times": {"this_property": ["HSE06 single point with band energies (80 atoms, 20 k-points, bands at 7 k-points): 79 s on 32 vCPUs (Intel Xeon).", "r²SCAN single point, 2 runs (80 atoms): 12 s (63 k-points) and 14 s (20 k-points) on 16 vCPUs.", "r²SCAN single point with band energies, 3 runs (80 atoms, 20 k-points): from 15 s (bands at 81 k-points) to 21 s (bands at 45 k-points) on 16 vCPUs, summing to 51 s.", "r²SCAN+SOC single point with band energies (80 atoms, 20 k-points, with a search for the band edges over many further k-points): 35 s on 16 vCPUs (Intel Xeon).", "Together these used 72 vCPU-minutes.", "Of these, the runs added for a study of the band edges with spin–orbit coupling (methods run: r²SCAN, r²SCAN+SOC) used 30 vCPU-minutes.", "A calculation may also rest on runs that weren't added for it."]}}